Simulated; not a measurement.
{"formula": "MgTiNi2Sb2", "space_group": "I-42d", "property": "electric field gradients and quadrupole couplings", "method": {"name": "r²SCAN", "program": "our DFT code", "known_error": "In our tests on 74 crystals, 83 quadrupole couplings of various elements lay typically 10% from the measured ones, and within 25% four times in five, though small ones can be far off."}, "notes": ["The gradients are for atoms at rest. Vzz is the tensor's principal value of largest size. A coupling is the size of eQVzz/h, for the isotope's tabulated quadrupole moment Q (Stone, IAEA, INDC(NDS)-0833, 2021).", "Spin–orbit coupling is left out, which can move the gradients at and beside Sb. In our tests it moved some heavy elements' by next to nothing, and Bi's in Bi₂Se₃ by over half.", "The gradient at Ni is less sure than the known error says. In our repeats of gradients over 0.3 × 10²¹ V/m² that passed our other checks, our DFT code's and VASP's sizes differed by over a quarter at 17 of 48 sites of Ni and 12 of 44 of Ir, against 4% of all others."], "caution": "The crystal's structure or ground state is in some doubt; see the notes after the results.", "structure": {"cell": {"a": 5.952, "c": 11.931}, "sites": [["Mg", "4a", 0, 0, 0], ["Ti", "4b", 0, 0, 0.5], ["Ni", "8d", 0.2689, 0.25, 0.125], ["Sb", "8c", 0, 0, 0.2468]], "relaxed_in": "r²SCAN", "starting_structure": "a calculated one from the Open Quantum Materials Database"}, "values": {"sites": {"Mg": {"Vzz_1e21_V_per_m2": 0.06, "asymmetry": 0.0, "isotope": "25Mg", "quadrupole_coupling_size_MHz": 0.291, "highest_NQR_line_MHz": 0.087}, "Ti": {"Vzz_1e21_V_per_m2": -0.3, "asymmetry": 0.0, "isotope": "49Ti", "quadrupole_coupling_size_MHz": 1.77, "highest_NQR_line_MHz": 0.38}, "Ni": {"Vzz_1e21_V_per_m2": 2.9, "asymmetry": 0.65, "isotope": "61Ni", "quadrupole_coupling_size_MHz": 11.3, "highest_NQR_line_MHz": 6.06}, "Sb": {"Vzz_1e21_V_per_m2": -3.54, "asymmetry": 0.65, "Vzz_axis": "at right angles to c", "isotope": "121Sb", "quadrupole_coupling_size_MHz": 46.5, "highest_NQR_line_MHz": 13.0}}}, "ground_state": {"method": "r²SCAN", "program": "our DFT code", "energy_above_hull_meV_per_atom": 0, "magnetic_order": "none"}, "notes_on_the_results": {"notes": ["By Löwdin's projections, Sb's p orbital along the axis of Vzz holds 1.36 electrons, and the two across it 1.38 each on average. These counts move charge from anions to cations, so they compare only between sites with like neighbours, and to about 0.03 electron. In our tests an imbalance of under 0.2 electron followed the gradient poorly.", "The remaining notes are on the crystal's structure and ground state.", "Without spin–orbit coupling, a narrow gap in r²SCAN of a compound of Sb, Te, Hg or Tl can be too wide as well as too narrow."]}, "run_times": {"this_property": ["Our DFT code, r²SCAN single point with electric field gradients (12 atoms, 200 k-points): 20 s on 4 vCPUs (AMD EPYC).", "Our DFT code, r²SCAN single point (12 atoms, 200 k-points): 30 s on 4 vCPUs (AMD EPYC).", "Together these used 3.3 vCPU-minutes."]}}